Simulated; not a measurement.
{"material": "amorphous Si₃₉Ca₃₆Mg₂₅", "family": "amorphous metals", "design": {"base": "Ca", "second": "Mg", "second_percent": 25, "third": "Si", "third_percent": 39, "fourth": null, "fourth_percent": 0}, "nominal_atomic_percent": {"Ca": 36.0, "Mg": 25.0, "Si": 39.0}, "method": "One cell of this glass, which learned potentials quenched from the melt and DFT then relaxed. One cell's values scatter about the glass's. So fast a quench leaves more disorder than a real glass has, and the composition may really crystallise or unmix. VASP then calculated the cells in r²SCAN at one k-point, without spin. A cell counts as relaxed if no force is over 0.15 eV/Å. For the moduli, our DFT code relaxed the atoms of this cell further, to a tolerance of 0.01 eV/Å, in r²SCAN at one k-point, at VASP's volume and with spin treated as in VASP. No atom moved by more than 0.02 Å. Our DFT code then relaxed the atoms again under each of six strains, at ±1%. A cell gives no moduli if an atom then moves by over 0.15 Å. One k-point is coarse for a metal, so a finer mesh could move the moduli either way. The moduli are Voigt's averages, an upper bound. Neighbours are counted within the mean of their solid-angle shells, and their means are over the atoms. The mean bond length averages each kind of bond's median. The formation energy is from the elements' crystals and molecules, whose runs had their own cutoff and k-meshes, with no correction.", "check_against_measurements": {"summary": "Against measurements on amorphous metals, this method's mean error, and its root-mean-square error in a change, were: density 3% high and 9% (31 cases); Young's modulus 9% low and 17% (58 cases, and 2 with no value). Over amorphous materials of all sorts, they were 1% high and 2% for 50 bond lengths, and 1% high and 13% for 53 coordination numbers. No formation energy or thermal conductivity was compared. Magnetisations were compared almost only for alloys rich in Fe, Co and Ni. The spins start parallel, so a dilute alloy can keep a moment here and really be no ferromagnet, as Co₄₅Y₅₅ did, with 0.12 T. Moduli for which DFT relaxed the atoms under strain, as here, weren't compared with measurements. In those that were, a learned potential proposed how the atoms shift, which relaxes them less fully, and so gives stiffer values. So this record's method is probably further below measured moduli, on average, than that comparison shows.", "properties": {"density": {"bar": "missed, with an error in a change of 9%, against a bar of 5.5% and 80% for predicting no change", "least_change_taken_as_resolved": "10%"}, "Young's modulus": {"bar": "unchecked", "least_change_taken_as_resolved": "22%"}}}, "atoms_in_the_cell": {"Ca": 36, "Mg": 25, "Si": 39}, "density_g_per_cm3": 2.154, "youngs_modulus_gpa": 53.591, "mean_coordination": 11.14, "mean_bond_length_angstrom": 3.204, "formation_energy_ev_per_atom": -0.279, "bulk_modulus_gpa": 42.028, "shear_modulus_gpa": 20.813, "failures": [], "structure_from_the_learned_potential": {"cubic_cell_side_angstrom": 13.474, "positions_angstrom": {"Ca": [[0.698, 12.179, 9.511], [8.701, 6.936, 12.006], [4.071, 11.506, 10.703], [1.046, 9.24, 11.414], [12.055, 12.873, 0.369], [12.058, 7.548, 13.083], [9.076, 7.55, 8.095], [2.376, 5.981, 11.968], [7.47, 9.771, 13.151], [3.539, 4.125, 5.666], [7.468, 12.717, 10.981], [4.194, 8.446, 13.184], [2.57, 6.774, 8.091], [10.41, 10.2, 10.895], [5.433, 11.309, 4.553], [10.08, 5.088, 1.821], [12.801, 8.769, 8.214], [12.254, 5.135, 7.897], [0.279, 4.728, 4.214], [6.922, 4.339, 10.19], [4.326, 3.331, 13.174], [1.666, 0.931, 0.952], [12.984, 8.145, 3.234], [1.505, 3.59, 9.506], [9.767, 1.874, 10.28], [5.587, 7.266, 5.095], [6.714, 6.858, 1.79], [2.982, 1.205, 7.744], [1.964, 9.75, 5.806], [13.402, 12.844, 5.971], [6.774, 2.449, 6.921], [5.433, 9.354, 7.985], [6.147, 3.269, 2.651], [8.935, 12.647, 5.193], [12.337, 4.38, 11.999], [9.15, 1.544, 0.548]], "Mg": [[5.843, 12.94, 7.777], [13.205, 1.271, 11.416], [2.727, 0.832, 11.463], [5.187, 1.654, 10.091], [10.66, 9.842, 5.795], [8.154, 9.967, 2.97], [8.949, 2.35, 4.239], [2.868, 5.946, 2.266], [3.025, 8.985, 2.741], [4.275, 0.624, 2.591], [12.335, 2.548, 1.738], [11.921, 11.422, 3.41], [0.568, 10.361, 0.987], [1.818, 1.547, 4.468], [10.246, 4.837, 5.429], [6.748, 12.542, 1.459], [3.681, 11.737, 0.771], [11.012, 12.348, 8.188], [11.881, 2.173, 5.122], [12.525, 1.562, 8.335], [9.202, 7.468, 4.24], [10.719, 10.109, 0.983], [8.423, 10.807, 7.97], [5.897, 7.356, 10.236], [1.771, 11.964, 3.234]], "Si": [[11.519, 7.195, 5.738], [7.748, 5.015, 4.327], [1.566, 3.092, 12.328], [0.123, 6.522, 10.212], [2.426, 7.005, 4.732], [7.578, 9.553, 10.164], [9.42, 7.929, 1.425], [9.835, 5.037, 10.044], [7.668, 5.365, 6.727], [0.058, 5.802, 1.35], [6.879, 1.994, 12.193], [0.66, 2.851, 6.606], [1.371, 12.112, 12.436], [13.142, 0.39, 3.148], [0.423, 7.171, 6.044], [3.599, 8.563, 10.319], [11.267, 7.028, 10.228], [1.327, 3.825, 1.093], [9.46, 4.117, 12.307], [9.282, 3.98, 7.905], [2.943, 12.629, 5.553], [4.343, 3.91, 8.627], [3.438, 11.654, 7.732], [4.706, 0.862, 5.408], [10.716, 0.613, 3.026], [2.311, 9.748, 8.708], [7.786, 9.522, 5.641], [5.792, 5.997, 12.558], [6.649, 0.576, 3.895], [5.521, 9.917, 1.89], [1.452, 7.816, 0.728], [8.512, 0.023, 8.206], [9.282, 12.113, 13.194], [3.087, 3.207, 2.654], [5.093, 0.385, 12.902], [9.902, 1.701, 7.117], [5.591, 5.839, 7.818], [9.502, 12.243, 2.105], [7.287, 4.205, 13.335]]}}, "structure_relaxed_by_dft": {"cubic_cell_side_angstrom": 13.436, "positions_angstrom": {"Ca": [[0.723, 12.174, 9.464], [8.666, 6.919, 11.996], [4.099, 11.496, 10.638], [1.069, 9.235, 11.392], [12.036, 12.838, 0.347], [12.041, 7.51, 13.032], [9.047, 7.556, 8.091], [2.346, 5.952, 11.929], [7.464, 9.782, 13.147], [3.427, 4.139, 5.677], [7.506, 12.614, 10.919], [4.175, 8.405, 13.132], [2.581, 6.762, 8.091], [10.409, 10.172, 10.877], [5.399, 11.262, 4.538], [10.117, 5.089, 1.889], [12.748, 8.713, 8.225], [12.208, 5.102, 7.882], [0.246, 4.71, 4.204], [6.904, 4.286, 10.21], [4.326, 3.278, 13.078], [1.642, 0.958, 0.917], [12.929, 8.117, 3.216], [1.443, 3.579, 9.464], [9.731, 1.858, 10.287], [5.621, 7.152, 5.149], [6.726, 6.839, 1.798], [2.978, 1.225, 7.698], [1.871, 9.747, 5.787], [13.321, 12.898, 5.919], [6.711, 2.549, 6.881], [5.451, 9.3, 7.942], [6.1, 3.274, 2.682], [8.905, 12.595, 5.169], [12.293, 4.336, 12.002], [9.176, 1.581, 0.533]], "Mg": [[5.865, 12.921, 7.629], [13.184, 1.275, 11.384], [2.675, 0.837, 11.368], [5.249, 1.53, 10.043], [10.633, 9.801, 5.782], [8.137, 9.93, 2.981], [8.889, 2.336, 4.284], [2.807, 5.944, 2.31], [3.011, 8.974, 2.745], [4.239, 0.609, 2.615], [12.31, 2.537, 1.692], [11.914, 11.392, 3.403], [0.581, 10.338, 0.987], [1.814, 1.556, 4.444], [10.222, 4.841, 5.454], [6.724, 12.532, 1.483], [3.706, 11.739, 0.682], [10.991, 12.217, 8.147], [11.806, 2.209, 5.071], [12.404, 1.543, 8.303], [9.189, 7.44, 4.277], [10.727, 10.085, 0.986], [8.433, 10.772, 7.942], [5.869, 7.27, 10.186], [1.769, 11.98, 3.207]], "Si": [[11.526, 7.186, 5.726], [7.774, 4.972, 4.322], [1.571, 3.08, 12.282], [0.071, 6.51, 10.238], [2.538, 7.06, 4.77], [7.526, 9.544, 10.152], [9.42, 7.918, 1.447], [9.838, 4.997, 10.072], [7.644, 5.393, 6.706], [0.038, 5.783, 1.376], [6.903, 1.924, 12.146], [0.588, 2.759, 6.567], [1.365, 12.067, 12.399], [13.094, 0.411, 3.096], [0.479, 7.094, 6.057], [3.596, 8.535, 10.262], [11.186, 7.015, 10.196], [1.32, 3.846, 1.057], [9.442, 4.12, 12.327], [9.231, 4.04, 7.936], [2.936, 12.617, 5.532], [4.311, 3.822, 8.632], [3.508, 11.601, 7.644], [4.668, 0.932, 5.354], [10.66, 0.627, 3.04], [2.345, 9.767, 8.681], [7.731, 9.491, 5.624], [5.761, 5.942, 12.559], [6.618, 0.582, 3.91], [5.468, 9.904, 1.864], [1.43, 7.79, 0.722], [8.489, 0.05, 8.18], [9.288, 12.087, 13.162], [3.044, 3.225, 2.624], [5.097, 0.329, 12.632], [9.801, 1.803, 7.091], [5.575, 5.713, 7.844], [9.488, 12.191, 2.114], [7.261, 4.152, 13.31]]}}, "run_times": ["tight r²SCAN relaxation in our DFT code, 6 runs (100 atoms): 17 to 46 s each on 16 vCPUs (AMD EPYC, Intel Xeon).", "r²SCAN relaxations in our DFT code at a strain of each sign, 18 runs (100 atoms): 30 to 104 s each on 16 vCPUs (AMD EPYC, Intel Xeon)."]}